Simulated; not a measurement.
{"formula": "NiPd3Sb2", "space_group": "Ibam", "property": "optical response and colour of a metal", "method": {"name": "r²SCAN", "program": "dft", "known_error": "In our tests on 21 metals, its reflectance near 633 nm missed the measured one by 4 percentage points in the median, but by 19 to 28 in copper, TiN and AuAl₂, and in an earlier test by 38 in VN."}, "notes": ["The spectrum is that of independent particles, without local fields or spin–orbit coupling. The free electrons' damping isn't calculated, but taken as 0.1 eV. The transitions between bands are smeared by 0.1 eV, and their lifetimes, which would smooth peaks and dips, are left out.", "A reflectance is a flat surface's at normal incidence, and the colour is that of its mirror reflection in daylight. They and ε are means over polarisations. The film is free-standing and has that mean ε, and the sunlight is AM1.5G. The sphere is far smaller than the wavelength, and a value for a range is a mean over photon energy.", "The lowest plasmon is taken as the first energy at which ε₁ rises through zero with an ε₂ under 2, or under 5 if that zero is sharp. The strongest peak of energy loss can lie far higher. Over 8 eV ε₁ often grazes zero, so the plasmon can be many eV wide, and another zero could have counted. Its energy hasn't been tested against measurement."], "structure": {"cell": {"a": 5.771, "b": 12.677, "c": 5.652}, "sites": [["Ni", "4a", 0, 0, 0.25], ["Pd", "4b", 0.5, 0, 0.25], ["Pd", "8j", 0.2368, 0.1555, 0], ["Sb", "8j", 0.2338, 0.8648, 0]], "relaxed_in": "r²SCAN", "starting_structure": "a calculated one from the Alexandria database"}, "values": {"unscreened_plasma_energy_of_free_electrons_eV": 5.09, "least_unscreened_plasma_energy_over_polarisations_eV": 4.07, "polarisation_of_plasmon_and_onset": "along c", "lowest_plasmon_eV": 14.71, "interband_onset_eV": null, "reflectance_percent": {"450 nm": 43, "550 nm": 51, "633 nm": 59, "650 nm": 60}, "permittivity_at_633_nm": {"ε1": -6.4, "ε2": 12}, "interband_ε2": {"0.5 eV": 47, "0.75 eV": 43, "1 eV": 37, "1.25 eV": 22, "1.5 eV": 17, "2 eV": 12, "3 eV": 11, "5 eV": 6.7}, "plasmonic_quality_−ε1/ε2_at_633_nm": 0.53, "colour_CIELAB": {"L*": 77, "a*": 3, "b*": 9, "C*": 10}, "sunlight_absorbed_by_an_opaque_piece_percent": 36, "daylight_through_a_10_nm_film_percent": 37, "width_of_hyperbolic_range_eV": 0.0, "absorption_of_a_small_sphere_in_water_um2_per_um3": {"400 to 700 nm": 22, "700 to 1350 nm": 5.2}, "mean_interband_ε2_from_800_to_2500_nm": 32}, "ground_state": {"method": "r²SCAN", "program": "dft", "energy_above_hull_meV_per_atom": 64, "magnetic_order": "none"}, "notes_on_the_results": {"notes": ["The free electrons' plasma energy is 5.09 eV (5.5 along a, 4.1 along b and 5.6 along c). The plasmon is given for light polarised along c, where the crystal conducts best. That polarisation's ε₁ first rises through zero at 5.11 eV, but with an ε₂ of 6.1 that is too damped to count as a plasmon. The lowest zero that is sharp, or has little loss, is the plasmon at 14.71 eV.", "For light polarised along c, the ε₂ of the transitions between bands is already over 1 at 0.3 eV, the lowest energy that is looked at, so no onset is given. A clear window, in which it stays under 1 just above the plasmon, is looked for only where the plasmon lies under 5 eV.", "At 633 nm, depending on the polarisation, it reflects 60% along a, 55% along b and 60% along c, a contrast of 5 points.", "The absorption of a small sphere of it in water has no strong, clear peak between 0.5 and 5 eV, but rises to 60 μm² per μm³ by 5 eV. The sphere's plasmon needs ε₁ near −3.5 and a small ε₂.", "From 3.49 eV to 5.39 eV, ε₁ is negative for one polarisation and positive for another, and that is the widest of several such stretches. But to count as hyperbolic it has to be larger in size than ε₂ in both, and no such range is 0.05 eV wide. Within that stretch it comes nearest at 4.44 eV, where ε is −0.62 + 6.8i along a, 1.8 + 7.3i along b and −1.2 + 6.9i along c."]}, "run_times": {"this_property": ["r²SCAN single point with independent-particle optics (12 atoms, 288 k-points, 144-point k-mesh for the optics, 207 bands, k·p interpolation between the k-points): 5.0 min on 4 vCPUs (Intel Xeon)."]}}